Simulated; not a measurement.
{"formula": "Ir", "space_group": "R-3m", "property": "relaxed structure and formation energy", "method": {"name": "r²SCAN", "program": "dft", "known_error": "On elements in our tests, it missed measured volumes by 1.5% on average. Its competing phases and elements may have used any of our builds. Put on one zero, their energies agreed within 0.13 meV per atom in nine of ten, but about one magnetic run in fifty ended in another state."}, "notes": ["A learned potential took the relaxation's first steps, and DFT finished it. No distortion of lower symmetry was looked for, except any that an order of spins or orbitals brings, so the crystal may be unstable against one.", "The values with spin–orbit coupling rest on a further run, with no atom moved. All the others leave it out.", "The hull is built from a list of measured and predicted phases of these elements, in the same method. Most of those were relaxed by a learned potential and then loosely by DFT, which in a few left the potential's cell as it was.", "In our tests the cohesive energies of 22 transition metals missed by 0.4 eV per atom on average, and a compound carries its elements' errors in proportion.", "The states at the Fermi level are averaged over about 0.1 eV.", "A label such as Ir1 counts that element's sites, in the structure's order.", "The formation energy is relative to fcc Ir."], "structure": {"cell": {"a": 2.721, "c": 19.992}, "sites": [["Ir", "3a", 0, 0, 0], ["Ir", "6c", 0, 0, 0.2231]], "relaxed_in": "r²SCAN", "before_relaxation": {"source": "a calculated one from the Open Quantum Materials Database", "space_group": "R-3m", "cell": {"a": 2.734, "c": 20.081}, "sites": [["Ir", "3a", 0, 0, 0], ["Ir", "6c", 0, 0, 0.2228]]}}, "values": {"formation_energy_eV_per_atom": 0.057, "energy_above_hull_meV_per_atom": 57, "cohesive_energy_eV_per_atom": 7.07, "band_gap_eV": 0.0, "states_at_fermi_level_per_eV_per_atom": 1.01, "unenhanced_sommerfeld_coefficient_mJ_per_K2_per_mol_of_atoms": 2.38, "density_g_per_cm3": 22.41, "volume_Å3_per_atom": 14.24, "magnetic_order": "none", "formation_energy_with_spin_orbit_eV_per_atom": 0.056, "band_gap_with_spin_orbit_eV": 0.0, "states_at_fermi_level_with_spin_orbit_per_eV_per_atom": 1.06, "dimensions_of_bonding": 3, "is_polar": false, "nearest_neighbours_Å": {"Ir–Ir": 2.71}, "neighbours": {"Ir1": "12 Ir (6 at 2.71 and 6 at 2.72 Å) [cuboctahedron]", "Ir2": "12 Ir (3 at 2.71, 6 at 2.72 and 3 at 2.75 Å) [anticuboctahedron]"}}, "measured": ["Measured on Ir (fcc, Fm-3m): Sommerfeld coefficient 3.1 mJ/(K²·mol of atoms).", "Measured on Ir (A1, Fm-3m): Sommerfeld coefficient 3.19 mJ/(K²·mol of atoms).", "Measured on Ir (phase not stated): band gap 0 eV (metallic, no gap).", "Measured on Ir (fcc, Fm-3m): band gap 0 eV (a metal, no gap).", "Measured on Ir (Fm-3m): cohesive energy 159 kcal/mol (300 K).", "Measured on Ir (Fm-3m): cohesive energy 665 kJ/mol (atomisation enthalpy).", "Measured on Ir (fcc, Fm-3m): cohesive energy 160 kcal/mol (heat of sublimation).", "Measured on Ir (ccp, Fm-3m): density 22.65 g/cm³ (293 K).", "Measured on Ir (Fm-3m): density 22.4 g/cm³ (from specific gravity).", "Measured on Ir (fcc, Fm-3m): density 22420 kg/m³ (290 K).", "Measured on Ir (Fm-3m): volume 14.15 Å³/atom (diffraction)."], "notes_on_the_results": {"notes": ["Another structure of this formula, a measured one (COD 9008470) in space group Fm-3m, lies 57 meV per atom below the crystal. That structure has a formation energy of 0.000 eV per atom and 14.2 Å³ per atom, and is listed with 1 atom in its primitive cell. On its own mesh of k-points, that structure's gap is zero in r²SCAN.", "No lower state came from starting with parallel or opposed spins."]}, "run_times": {"relaxation_and_ground_state": ["The learned potential PET-MAD, first guess at the structure, which DFT may not use (3 atoms): 10 s on 4 vCPUs (Intel Xeon).", "r²SCAN single point, 6 runs: from 5 s (3 atoms, 784 k-points, light settings) to 9 s (6 atoms, 392 k-points, spin-polarised, light settings) on 4 vCPUs (AMD EPYC), summing to 44 s.", "r²SCAN relaxation (3 atoms, 1,024 k-points, 6 steps): 10 s on 4 vCPUs (AMD EPYC).", "r²SCAN relaxation (3 atoms, 5,776 k-points, 6 steps): 12 s on 16 vCPUs (AMD EPYC).", "r²SCAN single point with band energies (3 atoms, 1,058 k-points, bands at 525 k-points): 12 s on 4 vCPUs (AMD EPYC).", "r²SCAN single point with density of states (3 atoms, 3,888 k-points): 18 s on 4 vCPUs (AMD EPYC).", "r²SCAN+SOC single point with density of states (3 atoms, 3,888 k-points): 12 s on 16 vCPUs (AMD EPYC).", "Together these used 13 vCPU-minutes."]}}